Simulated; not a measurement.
{"formula": "NiN2Se2", "space_group": "C2/m", "property": "refractive index and optical absorption", "method": {"name": "r²SCAN+rVV10 by independent particles, moved to HSE06's gap, without excitons, local fields, phonons or spin–orbit coupling", "program": "dft", "known_error": "In our tests on 54 crystals with direct gaps over 1.2 eV, it missed the refractive index measured below the gap by 3% on average, while Abbe numbers were about a quarter too high, and absorption near the edge was often only half the measured."}, "notes": ["Local fields would lower the index and the absorption most for light polarised perpendicular to its layers. In our tests on four layered semiconductors, that index less the one within the layers was 0.2 to 0.6 too high, so a large birefringence may be half the real one, and a small one many times too small or of the wrong sign.", "The onsets share the error of HSE06's gap. In our tests on eight compounds of Cr, Fe, Co or Ni without moments, HSE06's gap was always wider than the measured one, by 0.5 to 2.3 eV, about as much as it lay above plain r²SCAN's.", "Coordinates of k are in the reciprocal axes of the conventional cell."], "caution": "Some of these results are doubtful; see the notes after them.", "structure": {"cell": {"a": 6.052, "b": 3.483, "c": 9.513, "beta": 96.34}, "sites": [["Ni", "2a", 0, 0, 0], ["N", "4i", 0.0442, 0, 0.4528], ["Se", "4i", 0.3559, 0, 0.1322]], "relaxed_in": "r²SCAN+rVV10", "starting_structure": "a calculated one from the Alexandria database"}, "values": {"refractive_index_at_long_wavelengths": 3.68, "electronic_permittivity": 13.5, "refractive_index_at_589_nm": 2.46, "refractive_index_at_589_nm_by_polarisation": {"along a": 2.42, "along b": 2.4, "perpendicular to the ab plane": 3.02}, "birefringence_at_long_wavelengths": 1.58, "birefringence_at_589_nm": 0.622, "abbe_number": null, "onset_of_direct_absorption_at_1_per_μm_eV": 1.16, "onset_above_band_gap_eV": 0.68, "onset_of_direct_absorption_at_10_per_μm_eV": 1.2, "direct_absorption_at_589_nm_per_μm": 63, "efficiency_of_an_ideal_solar_cell_0.5_μm_thick_by_direct_absorption_percent": 8.5}, "ground_state": {"method": "r²SCAN+rVV10", "program": "dft", "energy_above_hull_meV_per_atom": 43, "magnetic_order": "none"}, "notes_on_the_results": {"notes": ["Every transition is moved up by 0.35 eV, which makes the least direct gap 1.16 eV, as in HSE06. The band gap in HSE06 is 0.49 eV, and without phonons nothing is absorbed between the two.", "The transition across r²SCAN+rVV10's least direct gap, at a point near k = (0.2, 0.2, −0.47), is allowed: its Kane energy 2|p|²/m is 1.35 eV, as a mean over polarisations.", "Some polarisation reaches 1 per μm at 1.16 eV, and at 1.56 eV all of them do, a spread of 0.40 eV. The first polarisation lies along b and the last perpendicular to the ab plane, 90° apart.", "Up to 8 eV, the mean ε₂, smoothed, has 6 peaks, of which the lowest in energy and the most prominent are 25 at 1.6 eV, 7.1 at 3.5 eV, 4.9 at 4.3 eV and 4.4 at 5.9 eV.", "Light of 589 nm lies above the direct gap, so the index there is the real part of a complex one, which we haven't tested and which can change fast with the wavelength. The mean index doesn't rise from 656 nm to 486, where it is 2.51 and 1.83, so it has no Abbe number.", "Sunlight (AM1.5G) offers 66.8 mA/cm² above the band gap of 0.49 eV, of which a film 500 nm thick on a mirror, with no reflection at its front, absorbs 41.7 by direct transitions. With only the radiative loss of a perfect absorber with that gap, a film's efficiency would be 8.5%. With so indirect a gap a real film also absorbs with a phonon's help, as silicon does, and could be far more efficient.", "Spin–orbit coupling, which is left out, narrows the band gap by 0.19 eV, but hardly changes the least direct one. A solar cell's efficiency could be far from this one.", "The remaining notes are on the crystal's structure and ground state.", "In r²SCAN+rVV10, a gap as narrow as this crystal's is often half the real one, or less."]}, "run_times": {"this_property": ["HSE06 single point with band energies (5 atoms, 192 k-points, bands at 7 k-points): 20 s on 16 vCPUs (AMD EPYC).", "HSE06 single point (5 atoms, 192 k-points): 40 s on 16 vCPUs (AMD EPYC).", "r²SCAN+rVV10 single point with independent-particle optics, 2 runs (5 atoms, 300 k-points): 20 s (1 k-point for the optics, 13 empty bands) and 9.5 min (25 empty bands) on 4 vCPUs (AMD EPYC).", "Together these used 55 vCPU-minutes."]}}